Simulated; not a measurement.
{"formula": "Pd4S0.75Se0.25", "space_group": "P-42_1c", "property": "random alloy", "of": {"alloy": "Pd4S1-xSex", "x": 0.25}, "method": {"name": "r²SCAN on a special quasirandom cell of 80 atoms, at 0 K and without the entropy of mixing", "program": "The DFT code, and icet 4.0 for the arrangement", "known_error": "We have no test on such alloys, and in our tests on eight alloys of two metals, the mixing energy missed the measured or fitted one by 17 meV per atom on average, and by 48 in Cu–Au."}, "notes": ["In our tests two codes' mixing energies differed by up to 1.3 meV per atom, which here would be 0.03 eV in the interaction parameter.", "Neither end member was found to have moments, and the cell was calculated without spin.", "The cell holds only 4 Se atoms, so it is a rough stand-in for a random alloy.", "The distances are means over each shared site's 8 nearest atoms."], "structure": {"cell": {"a": 5.181, "c": 5.635}, "sites": [["Pd", "8e", 0.1433, 0.2676, 0.3424], [{"S": 0.75, "Se": 0.25}, "2a", 0, 0, 0]], "relaxed_in": "r²SCAN", "starting_structure": "one between the relaxed Pd4S and Pd4Se, both begun in the structure of Pd4S, which is a calculated one from the Materials Project"}, "values": {"mixing_energy_meV_per_atom": 1.9, "interaction_parameter_eV_per_shared_site": 0.05, "formation_energy_eV_per_atom": -0.205, "density_g_per_cm3": 10.31, "volume_Å3_per_atom": 15.13, "volume_above_vegards_law_percent": 0.0, "mean_nearest_neighbour_distances_Å": {"Pd–S": 2.42, "Pd–Se": 2.49}}, "ground_state": {"method": "r²SCAN", "program": "dft", "energy_above_hull_meV_per_atom": 2}, "notes_on_the_results": {"notes": ["The mixing energy takes the end members on the cell's own k-points, and would be 1.6 meV per atom with them on their usual meshes. In our tests on small cells of metals, the k-points left errors of up to 4 meV per atom in the mixing energy.", "The structure is the supercell's average, in Pd4S's symmetry, and the atoms lie up to 0.09 Å from its sites. A learned potential took the relaxation's first steps, and DFT finished it.", "The formation energy is relative to fcc Pd (ferromagnetic in r²SCAN, unlike the real metal; the moments lower that metal by about 10 meV per Pd atom), orthorhombic S₈ and trigonal Se."]}, "run_times": {"this_property": ["r²SCAN single point, 5 runs (10 atoms): from 14 s (64 k-points, spin-polarised) to 34 s (588 k-points) on 4 vCPUs, summing to 1.9 min.", "r²SCAN relaxation (10 atoms, 250 k-points, 5 steps): 36 s on 4 vCPUs (Intel Xeon).", "r²SCAN single point with band energies (10 atoms, 288 k-points, bands at 153 k-points): 13 s on 16 vCPUs (AMD EPYC).", "The learned potential PET-MAD, first guess at the structure, which DFT may not use (10 atoms): 11 s on 4 vCPUs (AMD EPYC).", "r²SCAN single point, 5 runs (10 atoms): from 11 s (192 k-points, light settings) to 29 s (588 k-points) on 4 vCPUs (AMD EPYC), summing to 92 s.", "r²SCAN single point, 3 runs: from 43 s (10 atoms, 960 k-points) to 8.3 min (80 atoms, 120 k-points) on 16 vCPUs (AMD EPYC), summing to 9.9 min.", "r²SCAN relaxation (10 atoms, 250 k-points, 6 steps): 30 s on 4 vCPUs (AMD EPYC).", "r²SCAN relaxation (80 atoms, 48 k-points, 4 steps): 8.2 min on 16 vCPUs (AMD EPYC).", "r²SCAN single point with band energies (10 atoms, 288 k-points, bands at 153 k-points): 17 s on 16 vCPUs (AMD EPYC).", "The learned potential PET-MAD, relaxations of the shaken end members, with the choice of their supercell, 2 runs: 65 s (80 atoms) and 76 s (120 atoms) on 4 vCPUs (AMD EPYC).", "HSE06 single point with band energies, 2 runs (10 atoms, bands at 6 k-points): 31 s (108 k-points) and 44 s (5×5×5 k-mesh) on 16 vCPUs (AMD EPYC).", "icet and the learned potential PET-MAD, search for a special quasirandom structure, and its relaxation to start DFT from (80 atoms): 45 s on 4 vCPUs (AMD EPYC).", "Together these used 5.8 vCPU-hours.", "Its runs, timed or not, include those on its pure end members."]}}